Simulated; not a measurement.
{"formula": "CaHf4S8", "space_group": "R-3m", "property": "Bader charges", "method": {"name": "r²SCAN, with Bader's analysis of the density", "program": "our DFT code", "known_error": "In our tests on over 100 crystals, our DFT code's and VASP's mean charges of an element differed by 0.01 e in the median, and by about 0.3 e at most, in perchlorates, where our DFT code's match a calculation with all the electrons."}, "notes": ["Sites are numbered by element in the order of the structure's list, and are given only where an element's atoms differ by 0.05 e or more.", "A Bader charge is not an oxidation state: in a salt it's usually smaller, and in an alloy it also counts how the atoms share the space.", "Our own script averages the atoms' charges, and gives any maximum of the density on a bond between two like atoms of a non-metal or metalloid to those atoms.", "Electrons between the atoms, as in an electride, count as an atom's unless the density has a maximum there.", "The values leave out spin–orbit coupling."], "values": {"mean_charges_e": {"Ca": 1.53, "Hf": 2.12, "S": -1.25}, "charges_of_unlike_sites_e": {"S1": -1.18, "S2": -1.28}, "mean_basin_volumes_Å3": {"Ca": 13.5, "Hf": 12.5, "S": 29.4}}, "structure": {"cell": {"a": 7.223, "c": 19.947}, "sites": [["Ca", "3a", 0, 0, 0], ["Hf", "3b", 0, 0, 0.5], ["Hf", "9d", 0.5, 0, 0.5], ["S", "6c", 0, 0, 0.2396], ["S", "18h", 0.1651, 0.8349, 0.5749]], "relaxed_in": "r²SCAN", "starting_structure": "a calculated one from the Alexandria database"}, "ground_state": {"method": "r²SCAN", "program": "our DFT code", "energy_above_hull_meV_per_atom": 0, "magnetic_order": "none"}, "run_times": {"this_property": ["Our DFT code, r²SCAN single point with Bader charges (13 atoms, 7×7×7 k-mesh): 47 s on 4 vCPUs (AMD EPYC)."]}}